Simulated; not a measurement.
{"material": "amorphous B₅₄N₄₆ at 2.716 g/cm³", "family": "covalent amorphous films", "design": {"base": "B", "second": "N", "second_percent": 46, "third": null, "third_percent": 0, "fourth": null, "fourth_percent": 0, "packing": 77}, "nominal_atomic_percent": {"B": 54.0, "N": 46.0}, "method": "Learned potentials (NEPs) cooled 6 melts of about 100 atoms (starting temperature 4500 to 5200 K) at 39 to 180 K/ps, at the design's density. Of several coolings of each, the amorphous one of lowest energy was annealed by the learned potential PET-MAD. The amorphous ones were 4 from NEP89. r²SCAN+rVV10 then relaxed each glass's atoms at 0 K. Springs hindered gas molecules from forming while it was hot, and where there is Si they also hinder any O from bonding to C or H. The density is an input. So fast a quench leaves far more dangling bonds than a real film has, and the composition may really crystallise or unmix. VASP then calculated the cells in r²SCAN+rVV10 at one k-point, without spin. A cell counts as relaxed if no force is over 0.15 eV/Å. A learned potential proposes how the ions follow a strain or a field, and directions in which it slides are pinned. That can leave one cell's modulus a fifth too high. The moduli are Voigt's averages, an upper bound. Neighbours are counted within 0.4 Å of the sum of their covalent radii but not across four-membered rings, and their means are over the atoms other than hydrogen. The mean bond length averages each kind of bond's median, and leaves out bonds to hydrogen. The formation energy is from the elements' crystals and molecules, whose runs had their own cutoff and k-meshes, with no correction. The electrons' responses are plain r²SCAN's. ε∞ and the Born charges are from our DFT code, by perturbation theory on a 6×6×6 mesh, and the ions' part of κ from its r²SCAN+rVV10 forces at one k-point, all with the cells as VASP had relaxed them. VASP's spectrum, of independent electrons on a 2×2×2 mesh, serves only to test each cell's gap and ε∞. No index is given.", "check_against_measurements": {"summary": "Against measurements on deposited films, at their measured densities, this method's mean error, and its root-mean-square error in a change, were: Young's modulus 15% high and 31% (9 cases, and 4 with no value); index 31% high and 76% (10 cases, and 7 with no value); dielectric constant κ 4% low and 23% (13 cases, and 1 with no value). Over amorphous materials of all sorts, they were 1% high and 2% for 50 bond lengths, and 1% high and 13% for 53 coordination numbers. The index did no better than predicting no change. No formation energy or thermal conductivity was compared. Those cases had ε∞, the Born charges and the forces from VASP, so κ with our DFT code's hasn't been compared with measurements.", "properties": {"Young's modulus": {"bar": "missed, with an error in a change of 31%, against a bar of 22% and 143% for predicting no change", "least_change_taken_as_resolved": "37%"}, "dielectric constant κ": {"bar": "missed, with an error in a change of 23%, against a bar of 15% and 40% for predicting no change", "least_change_taken_as_resolved": "27%"}, "mean bond length": {"bar": "missed, with an error in a change of 2.7% among films, against a bar of 2% and 22% for predicting no change", "least_change_taken_as_resolved": "4%"}, "mean coordination number": {"bar": "missed, with an error in a change of 13% (15% among films), against a bar of 10% and 69% for predicting no change", "least_change_taken_as_resolved": "17%"}}, "failed": {"refractive index": "an error in a change of 76%, against a bar of 3.5% and 18% for predicting no change"}}, "density_g_per_cm3": {"mean": 2.716, "standard_error": 0.0, "cells": 4}, "youngs_modulus_gpa": {"mean": 380.567, "standard_error": 11.299, "cells": 4}, "static_dielectric_constant": {"mean": 9.284, "standard_error": 0.056, "cells": 2}, "mean_coordination": {"mean": 3.515, "standard_error": 0.021, "cells": 4}, "mean_bond_length_angstrom": {"mean": 1.54, "standard_error": 0.008, "cells": 4}, "formation_energy_ev_per_atom": {"mean": -0.832, "standard_error": 0.011, "cells": 4}, "pressure_gpa": {"mean": -1.917, "standard_error": 1.247, "cells": 4}, "reuss_lower_bound_on_youngs_modulus_gpa": 356.271, "neighbours": {"B": {"B": {"number": 0.657, "median_distance_angstrom": 1.77}, "N": {"number": 2.926, "median_distance_angstrom": 1.514}}, "N": {"B": {"number": 3.435, "median_distance_angstrom": 1.514}}}, "notes_on_the_results": {"remarks": ["2 of the 6 melts ended with crystallites or stacked layers, and are left out.", "Cell 1 gave no ions' response. The learned potential, which proposes the ions' moves, kept sliding into other minima.", "Cell 3 gave no ions' response. The learned potential, which proposes the ions' moves, kept sliding into other minima.", "HSE06's highest filled and lowest empty levels at Γ, which may be a defect's, lie 1.60, 2.70, 1.85, 2.13 eV apart in the cells. It puts the six levels on each side of the gap 0.77 eV further apart, on average, than r²SCAN does."]}, "run_times": ["melt and quenches on learned NEPs in LAMMPS, and an anneal on PET-MAD-S 1.6, 6 runs (100 atoms): 4,124 to 7,313 s each on 4 vCPUs (AMD EPYC).", "r²SCAN response to a field in our DFT code, 4 runs (100 atoms): 44 to 48 s each on one H100.", "r²SCAN+rVV10 force constants in our DFT code, with no result, 2 runs: 197 to 482 s each on 8 vCPUs (AMD EPYC, Intel Xeon).", "r²SCAN+rVV10 force constants in our DFT code, along moves proposed by the learned potential PET-MAD-S 1.6, 2 runs (100 atoms): 291 to 300 s each on 8 vCPUs (AMD EPYC, Intel Xeon)."]}